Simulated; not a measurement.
{"formula": "Cs2Li2PuO6", "space_group": "R-3m", "property": "Bader charges", "method": {"name": "r²SCAN, with Bader's analysis of the density", "program": "our DFT code", "known_error": "In our tests on over 100 crystals, our DFT code's and VASP's mean charges of an element differed by 0.01 e in the median, and by about 0.3 e at most, in perchlorates, where our DFT code's match a calculation with all the electrons."}, "notes": ["A Bader charge is not an oxidation state: in a salt it's usually smaller, and in an alloy it also counts how the atoms share the space.", "Our own script averages the atoms' charges, and gives any maximum of the density on a bond between two like atoms of a non-metal or metalloid to those atoms.", "The values leave out spin–orbit coupling.", "The remaining notes are on the crystal's structure and ground state.", "The ground state's two gaps alone don't show whether spin–orbit coupling has inverted the bands.", "Where empty 5f levels set the gap, that in r²SCAN can be far narrower than a hybrid functional's, and we haven't tested it against measurement.", "With spin–orbit coupling a gap in r²SCAN is usually too narrow, unless the bands are inverted, so it needn't be nearer the real one than the gap without."], "structure": {"cell": {"a": 5.979, "c": 18.497}, "sites": [["Cs", "6c", 0, 0, 0.2161], ["Li", "6c", 0, 0, 0.394], ["Pu", "3a", 0, 0, 0], ["O", "18h", 0.1531, 0.8469, 0.0626]], "relaxed_in": "r²SCAN", "starting_structure": "a calculated one from the Alexandria database"}, "values": {"mean_charges_e": {"Cs": 0.86, "Li": 0.9, "Pu": 2.83, "O": -1.06}, "mean_basin_volumes_Å3": {"Cs": 33.1, "Li": 3.5, "Pu": 12.3, "O": 17.3}}, "ground_state": {"method": "r²SCAN", "program": "our DFT code", "energy_above_hull_meV_per_atom": 107, "magnetic_order": "none"}, "run_times": {"this_property": ["Our DFT code, r²SCAN single point with Bader charges (11 atoms, 200 k-points): 25 s on 4 vCPUs (Intel Xeon)."]}}